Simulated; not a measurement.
{"material": "amorphous Si₀.₇Al₀.₃O₁.₁₃N₀.₄₈ on GaN", "family": "amorphous insulators on GaN and silicon carbide", "design": {"channel": "GaN", "host": "Si", "guest": "Al", "share": 0.3, "nitrogen": 0.3}, "what": "one periodic stack of amorphous Si₀.₇Al₀.₃O₁.₁₃N₀.₄₈ and GaN(0001), with two interfaces", "formula": "Al15Ga120H18N147O61Si35", "method": "Quenched from the melt with the learned potential PET-MAD, and partly relaxed in r²SCAN with the channel's inner planes held. The barriers use this stack's line-up, HSE06 edges for the channel, and dielectric-dependent PBE0 edges for the vibrating glass. The channel is two mirrored halves, whose backs are capped with hydrogen and face each other across a gap.", "check_against_measurements": {"summary": "Barriers for holes were compared with 18 photoemission values from three groups, mostly of simple oxides on GaN. A change of insulator within one group's values was 0.63 eV off, against 1.03 eV for predicting no change, but among the metal oxides alone it was hardly better than predicting no change. Barriers for electrons failed the same check (1.6 eV off, no better than no change), and oxynitrides, the interface's own dipole and the other properties are unchecked.", "properties": {"barrier for holes": {"bar": "missed, with an error in a change of 0.63 eV, where 0.5 was allowed and predicting no change gives 1.03", "least_change_taken_as_resolved": "0.65 eV"}}, "failed": {"barrier for electrons": "an error in a change of 1.63 eV, against a bar of 0.50 and 1.60 for predicting no change"}}, "known_limit": "Against 12 measured cases on GaN and SiC, ten of this method's conduction edges were within about 0.8 eV, as often high as low. MgO's was about 3 eV too low, and that of an oxide of Al and Ti 1.5 eV too high. So a change in the barrier for electrons between insulators was no better than predicting none.", "caveats": ["By our own rule, a cell is partly crystallised if its cations' strongest Bragg peak is over half a perfect crystal's. Glassy ones have 0.15 to 0.4 of it, and some lie between.", "The hybrid's gaps of these glasses can miss those of real films by about 2 eV either way. Silica's is 9.9 eV against a measured 8.9 (Afanas'ev and Stesmans, 2000), and MgO's barriers on GaN are 2.3 eV for holes and 0.1 for electrons, against a measured 1.2 and 2.8 (Supardan and colleagues, 2019)."], "against_photoemission": "This very pair wasn't compared. In the check's SiO₂ on GaN, the barrier for holes is within 0.1 eV of the median of 2 series of measurements (whose values span 1.2 eV). Nitrogen moves the valence edge, and this design may miss by another amount.", "quench_ps": 13.8, "partly_crystallised": false, "strongest_bragg_peak_of_the_cations": 0.192, "barriers_ev": {"electrons": 2.645, "holes": 0.802}, "r2scan_gap_at_one_k_point_ev": 1.111, "largest_force_left_ev_angstrom": 0.078, "structure_from_learned_potential": {"lattice_angstrom": [[9.567, 5.524, 0.0], [-9.567, 5.524, 0.0], [0.0, 0.0, 47.307]], "sites_fractional": [["Ga", 0.9855, 0.5041, 0.5948], ["Ga", 0.1633, 0.8328, 0.5935], ["Ga", 0.993, 0.005, 0.5959], ["Ga", 0.1564, 0.3352, 0.5927], ["Ga", 0.3247, 0.6657, 0.5931], ["Ga", 0.3255, 0.1684, 0.5925], ["Ga", 0.4857, 0.4993, 0.592], ["Ga", 0.6619, 0.8381, 0.5923], ["Ga", 0.4949, 0.0011, 0.5914], ["Ga", 0.6505, 0.3367, 0.5899], ["Ga", 0.8298, 0.67, 0.5924], ["Ga", 0.8259, 0.1722, 0.5941], ["N", 0.1565, 0.6652, 0.5798], ["N", 0.3267, 0.9997, 0.5801], ["N", 0.1574, 0.1679, 0.5805], ["N", 0.3208, 0.5008, 0.578], ["N", 0.4924, 0.8328, 0.5788], ["N", 0.4852, 0.334, 0.5767], ["N", 0.6617, 0.6684, 0.5813], ["N", 0.8308, 0.0059, 0.5795], ["N", 0.6585, 0.1699, 0.5793], ["N", 0.8228, 0.503, 0.578], ["N", 0.9969, 0.8376, 0.5815], ["N", 0.9903, 0.3387, 0.5805], ["Ga", 0.1653, 0.6659, 0.5386], ["Ga", 0.3325, 1.0, 0.5382], ["Ga", 0.1653, 0.1669, 0.5387], ["Ga", 0.3316, 0.5, 0.5376], ["Ga", 0.4988, 0.8327, 0.5379], ["Ga", 0.498, 0.3333, 0.537], ["Ga", 0.666, 0.6665, 0.5385], ["Ga", 0.834, 0.0013, 0.5386], ["Ga", 0.6663, 0.1668, 0.538], ["Ga", 0.833, 0.5006, 0.5375], ["Ga", 0.0001, 0.8346, 0.5388], ["Ga", 0.9985, 0.3343, 0.5388], ["N", 0.0, 0.5, 0.5247], ["N", 0.1667, 0.8333, 0.5247], ["N", 0.0, 0.0, 0.5247], ["N", 0.1667, 0.3333, 0.5247], ["N", 0.3333, 0.6667, 0.5247], ["N", 0.3333, 0.1667, 0.5247], ["N", 0.5, 0.5, 0.5247], ["N", 0.6667, 0.8333, 0.5247], ["N", 0.5, 0.0, 0.5247], ["N", 0.6667, 0.3333, 0.5247], ["N", 0.8333, 0.6667, 0.5247], ["N", 0.8333, 0.1667, 0.5247], ["Ga", 0.0, 0.5, 0.4833], ["Ga", 0.1667, 0.8333, 0.4833], ["Ga", 0.0, 0.0, 0.4833], ["Ga", 0.1667, 0.3333, 0.4833], ["Ga", 0.3333, 0.6667, 0.4833], ["Ga", 0.3333, 0.1667, 0.4833], ["Ga", 0.5, 0.5, 0.4833], ["Ga", 0.6667, 0.8333, 0.4833], ["Ga", 0.5, 0.0, 0.4833], ["Ga", 0.6667, 0.3333, 0.4833], ["Ga", 0.8333, 0.6667, 0.4833], ["Ga", 0.8333, 0.1667, 0.4833], ["N", 0.1667, 0.6667, 0.4698], ["N", 0.3333, 1.0, 0.4698], ["N", 0.1667, 0.1667, 0.4698], ["N", 0.3333, 0.5, 0.4698], ["N", 0.5, 0.8333, 0.4698], ["N", 0.5, 0.3333, 0.4698], ["N", 0.6667, 0.6667, 0.4698], ["N", 0.8333, 1.0, 0.4698], ["N", 0.6667, 0.1667, 0.4698], ["N", 0.8333, 0.5, 0.4698], ["N", 0.0, 0.8333, 0.4698], ["N", 1.0, 0.3333, 0.4698], ["Ga", 0.1667, 0.6667, 0.4284], ["Ga", 0.3333, 1.0, 0.4284], ["Ga", 0.1667, 0.1667, 0.4284], ["Ga", 0.3333, 0.5, 0.4284], ["Ga", 0.5, 0.8333, 0.4284], ["Ga", 0.5, 0.3333, 0.4284], ["Ga", 0.6667, 0.6667, 0.4284], ["Ga", 0.8333, 1.0, 0.4284], ["Ga", 0.6667, 0.1667, 0.4284], ["Ga", 0.8333, 0.5, 0.4284], ["Ga", 0.0, 0.8333, 0.4284], ["Ga", 1.0, 0.3333, 0.4284], ["N", 0.0, 0.5, 0.4149], ["N", 0.1667, 0.8333, 0.4149], ["N", 0.0, 0.0, 0.4149], ["N", 0.1667, 0.3333, 0.4149], ["N", 0.3333, 0.6667, 0.4149], ["N", 0.3333, 0.1667, 0.4149], ["N", 0.5, 0.5, 0.4149], ["N", 0.6667, 0.8333, 0.4149], ["N", 0.5, 0.0, 0.4149], ["N", 0.6667, 0.3333, 0.4149], ["N", 0.8333, 0.6667, 0.4149], ["N", 0.8333, 0.1667, 0.4149], ["Ga", 0.0, 0.5, 0.3735], ["Ga", 0.1667, 0.8333, 0.3735], ["Ga", 0.0, 0.0, 0.3735], ["Ga", 0.1667, 0.3333, 0.3735], ["Ga", 0.3333, 0.6667, 0.3735], ["Ga", 0.3333, 0.1667, 0.3735], ["Ga", 0.5, 0.5, 0.3735], ["Ga", 0.6667, 0.8333, 0.3735], ["Ga", 0.5, 0.0, 0.3735], ["Ga", 0.6667, 0.3333, 0.3735], ["Ga", 0.8333, 0.6667, 0.3735], ["Ga", 0.8333, 0.1667, 0.3735], ["N", 0.1667, 0.6667, 0.36], ["N", 0.3333, 1.0, 0.36], ["N", 0.1667, 0.1667, 0.36], ["N", 0.3333, 0.5, 0.36], ["N", 0.5, 0.8333, 0.36], ["N", 0.5, 0.3333, 0.36], ["N", 0.6667, 0.6667, 0.36], ["N", 0.8333, 1.0, 0.36], ["N", 0.6667, 0.1667, 0.36], ["N", 0.8333, 0.5, 0.36], ["N", 0.0, 0.8333, 0.36], ["N", 1.0, 0.3333, 0.36], ["H", 0.3333, 1.0, 0.3384], ["H", 0.1667, 0.1667, 0.3384], ["H", 0.3333, 0.5, 0.3384], ["H", 0.5, 0.8333, 0.3384], ["H", 0.6667, 0.6667, 0.3384], ["H", 0.6667, 0.1667, 0.3384], ["H", 0.8333, 0.5, 0.3384], ["H", 0.0, 0.8333, 0.3384], ["H", 1.0, 0.3333, 0.3384], ["Ga", 0.0128, 0.4989, 0.0012], ["Ga", 0.1616, 0.8235, 0.0011], ["Ga", 0.0171, 0.9999, 0.9968], ["Ga", 0.1666, 0.3323, 0.9955], ["Ga", 0.3418, 0.6796, 0.9995], ["Ga", 0.3387, 0.1688, 0.0002], ["Ga", 0.5043, 0.4991, 0.0018], ["Ga", 0.6707, 0.8324, 0.9999], ["Ga", 0.5122, 0.0059, 0.0023], ["Ga", 0.6739, 0.3346, 0.0026], ["Ga", 0.8459, 0.6709, 0.0008], ["Ga", 0.8409, 0.1687, 0.002], ["N", 0.1744, 0.6664, 0.0161], ["N", 0.3355, 0.9967, 0.0125], ["N", 0.1718, 0.1709, 0.0127], ["N", 0.3363, 0.503, 0.0098], ["N", 0.5107, 0.8376, 0.0144], ["N", 0.5067, 0.3355, 0.0144], ["N", 0.6708, 0.6659, 0.0135], ["N", 0.8424, 0.9975, 0.0106], ["N", 0.6738, 0.1703, 0.0159], ["N", 0.8427, 0.5012, 0.0127], ["N", 0.004, 0.8361, 0.0156], ["N", 0.0079, 0.3309, 0.0145], ["Ga", 0.1676, 0.6671, 0.0558], ["Ga", 0.3326, 0.9989, 0.0544], ["Ga", 0.1663, 0.1672, 0.0539], ["Ga", 0.3319, 0.4996, 0.0536], ["Ga", 0.501, 0.8333, 0.0553], ["Ga", 0.5001, 0.333, 0.0555], ["Ga", 0.6676, 0.6669, 0.0549], ["Ga", 0.8355, 0.9991, 0.0538], ["Ga", 0.6675, 0.167, 0.0562], ["Ga", 0.8354, 0.5009, 0.0548], ["Ga", 0.0008, 0.8346, 0.0555], ["Ga", 0.0021, 0.3334, 0.0551], ["N", 0.0, 0.5, 0.0684], ["N", 0.1667, 0.8333, 0.0684], ["N", 0.0, 0.0, 0.0684], ["N", 0.1667, 0.3333, 0.0684], ["N", 0.3333, 0.6667, 0.0684], ["N", 0.3333, 0.1667, 0.0684], ["N", 0.5, 0.5, 0.0684], ["N", 0.6667, 0.8333, 0.0684], ["N", 0.5, 0.0, 0.0684], ["N", 0.6667, 0.3333, 0.0684], ["N", 0.8333, 0.6667, 0.0684], ["N", 0.8333, 0.1667, 0.0684], ["Ga", 0.0, 0.5, 0.1098], ["Ga", 0.1667, 0.8333, 0.1098], ["Ga", 0.0, 0.0, 0.1098], ["Ga", 0.1667, 0.3333, 0.1098], ["Ga", 0.3333, 0.6667, 0.1098], ["Ga", 0.3333, 0.1667, 0.1098], ["Ga", 0.5, 0.5, 0.1098], ["Ga", 0.6667, 0.8333, 0.1098], ["Ga", 0.5, 0.0, 0.1098], ["Ga", 0.6667, 0.3333, 0.1098], ["Ga", 0.8333, 0.6667, 0.1098], ["Ga", 0.8333, 0.1667, 0.1098], ["N", 0.1667, 0.6667, 0.1233], ["N", 0.3333, 1.0, 0.1233], ["N", 0.1667, 0.1667, 0.1233], ["N", 0.3333, 0.5, 0.1233], ["N", 0.5, 0.8333, 0.1233], ["N", 0.5, 0.3333, 0.1233], ["N", 0.6667, 0.6667, 0.1233], ["N", 0.8333, 1.0, 0.1233], ["N", 0.6667, 0.1667, 0.1233], ["N", 0.8333, 0.5, 0.1233], ["N", 0.0, 0.8333, 0.1233], ["N", 1.0, 0.3333, 0.1233], ["Ga", 0.1667, 0.6667, 0.1647], ["Ga", 0.3333, 1.0, 0.1647], ["Ga", 0.1667, 0.1667, 0.1647], ["Ga", 0.3333, 0.5, 0.1647], ["Ga", 0.5, 0.8333, 0.1647], ["Ga", 0.5, 0.3333, 0.1647], ["Ga", 0.6667, 0.6667, 0.1647], ["Ga", 0.8333, 1.0, 0.1647], ["Ga", 0.6667, 0.1667, 0.1647], ["Ga", 0.8333, 0.5, 0.1647], ["Ga", 0.0, 0.8333, 0.1647], ["Ga", 1.0, 0.3333, 0.1647], ["N", 0.0, 0.5, 0.1782], ["N", 0.1667, 0.8333, 0.1782], ["N", 0.0, 0.0, 0.1782], ["N", 0.1667, 0.3333, 0.1782], ["N", 0.3333, 0.6667, 0.1782], ["N", 0.3333, 0.1667, 0.1782], ["N", 0.5, 0.5, 0.1782], ["N", 0.6667, 0.8333, 0.1782], ["N", 0.5, 0.0, 0.1782], ["N", 0.6667, 0.3333, 0.1782], ["N", 0.8333, 0.6667, 0.1782], ["N", 0.8333, 0.1667, 0.1782], ["Ga", 0.0, 0.5, 0.2196], ["Ga", 0.1667, 0.8333, 0.2196], ["Ga", 0.0, 0.0, 0.2196], ["Ga", 0.1667, 0.3333, 0.2196], ["Ga", 0.3333, 0.6667, 0.2196], ["Ga", 0.3333, 0.1667, 0.2196], ["Ga", 0.5, 0.5, 0.2196], ["Ga", 0.6667, 0.8333, 0.2196], ["Ga", 0.5, 0.0, 0.2196], ["Ga", 0.6667, 0.3333, 0.2196], ["Ga", 0.8333, 0.6667, 0.2196], ["Ga", 0.8333, 0.1667, 0.2196], ["N", 0.1667, 0.6667, 0.2331], ["N", 0.3333, 1.0, 0.2331], ["N", 0.1667, 0.1667, 0.2331], ["N", 0.3333, 0.5, 0.2331], ["N", 0.5, 0.8333, 0.2331], ["N", 0.5, 0.3333, 0.2331], ["N", 0.6667, 0.6667, 0.2331], ["N", 0.8333, 1.0, 0.2331], ["N", 0.6667, 0.1667, 0.2331], ["N", 0.8333, 0.5, 0.2331], ["N", 0.0, 0.8333, 0.2331], ["N", 1.0, 0.3333, 0.2331], ["H", 0.3333, 1.0, 0.2547], ["H", 0.1667, 0.1667, 0.2547], ["H", 0.3333, 0.5, 0.2547], ["H", 0.5, 0.8333, 0.2547], ["H", 0.6667, 0.6667, 0.2547], ["H", 0.6667, 0.1667, 0.2547], ["H", 0.8333, 0.5, 0.2547], ["H", 0.0, 0.8333, 0.2547], ["H", 1.0, 0.3333, 0.2547], ["N", 0.3356, 0.75, 0.9618], ["O", 0.9303, 0.3512, 0.7836], ["Al", 0.6775, 0.2625, 0.7308], ["Al", 0.3383, 0.8187, 0.6471], ["O", 0.1498, 0.3161, 0.7784], ["Si", 0.0431, 0.3306, 0.8006], ["Si", 0.8021, 0.6013, 0.7938], ["O", 0.2138, 0.1451, 0.8084], ["O", 0.3663, 0.4109, 0.8213], ["Si", 0.5148, 0.9668, 0.6987], ["Si", 0.1776, 0.5005, 0.6924], ["Si", 0.6077, 0.8857, 0.749], ["O", 0.6821, 0.1764, 0.8196], ["Al", 0.0179, 0.6994, 0.6512], ["N", 0.5526, 0.0277, 0.9614], ["Si", 0.6018, 0.4369, 0.6965], ["Al", 0.6195, 0.7509, 0.7992], ["O", 0.142, 0.358, 0.6334], ["O", 0.6562, 0.3082, 0.9616], ["O", 0.8269, 0.65, 0.8715], ["O", 0.4425, 0.0542, 0.8528], ["O", 0.3488, 0.1812, 0.6308], ["O", 0.4691, 0.2664, 0.9089], ["N", 0.806, 0.1701, 0.6344], ["N", 0.1641, 0.8133, 0.7319], ["O", 0.6289, 0.7716, 0.9591], ["Si", 0.6939, 0.1843, 0.9502], ["Si", 0.4617, 0.3346, 0.6419], ["O", 0.2417, 0.7261, 0.7746], ["N", 0.4256, 0.6622, 0.8035], ["Si", 0.2322, 0.0648, 0.9428], ["Si", 0.4046, 0.5545, 0.8877], ["O", 0.6313, 0.256, 0.7673], ["O", 0.896, 0.7539, 0.6416], ["O", 0.0042, 0.6669, 0.6897], ["O", 0.8209, 0.8925, 0.6797], ["N", 0.037, 0.8168, 0.9094], ["Al", 0.8921, 0.9416, 0.7497], ["Si", 0.8332, 0.8622, 0.827], ["O", 0.7963, 0.1334, 0.8679], ["N", 0.1422, 0.9042, 0.8439], ["O", 0.5045, 0.9753, 0.6326], ["O", 0.9015, 0.9075, 0.8582], ["O", 0.2227, 0.6103, 0.7171], ["O", 0.3583, 0.2743, 0.7641], ["N", 0.7216, 0.2091, 0.9152], ["Si", 0.3198, 0.5306, 0.8252], ["O", 0.742, 0.9785, 0.914], ["O", 0.2671, 0.8217, 0.878], ["N", 0.7477, 0.4477, 0.6803], ["N", 0.0726, 0.9758, 0.9587], ["O", 0.4699, 0.3476, 0.6759], ["Si", 0.6822, 0.6593, 0.9507], ["O", 0.6511, 0.9832, 0.6778], ["N", 0.0236, 0.4264, 0.679], ["O", 0.1597, 0.6559, 0.918], ["O", 0.1983, 0.1463, 0.9143], ["Al", 0.9795, 0.8195, 0.8721], ["Si", 0.1216, 0.9637, 0.8124], ["O", 0.0889, 0.4961, 0.9661], ["N", 0.7485, 0.6955, 0.8126], ["O", 0.9352, 0.1565, 0.685], ["O", 0.8486, 0.3874, 0.7286], ["O", 0.155, 0.4674, 0.819], ["O", 0.5686, 0.3405, 0.7248], ["N", 0.6738, 0.7842, 0.7609], ["Si", 0.9993, 0.8052, 0.9463], ["O", 0.6456, 0.3108, 0.8619], ["N", 0.3604, 0.1936, 0.9613], ["O", 0.1553, 0.2955, 0.9567], ["O", 0.6753, 0.8764, 0.63], ["Si", 0.1272, 0.7774, 0.7682], ["Si", 0.2971, 0.9046, 0.8483], ["Si", 0.6965, 0.5846, 0.8915], ["Si", 0.8067, 0.0149, 0.6961], ["O", 0.6971, 0.6981, 0.9163], ["N", 0.2914, 0.3916, 0.9038], ["Si", 0.7696, 0.4413, 0.6461], ["Si", 0.1865, 0.8084, 0.9072], ["Si", 0.2946, 0.7826, 0.7174], ["N", 0.4281, 0.4618, 0.6301], ["O", 0.5266, 0.9039, 0.7779], ["N", 0.9019, 0.7982, 0.731], ["N", 0.8382, 0.7033, 0.9616], ["Al", 0.7671, 0.3161, 0.793], ["O", 0.6829, 0.5362, 0.7656], ["O", 0.5381, 0.5299, 0.8792], ["O", 0.8312, 0.2016, 0.9649], ["N", 0.088, 0.741, 0.965], ["N", 0.4732, 0.8517, 0.7261], ["N", 0.7174, 0.9143, 0.8203], ["O", 0.7758, 0.461, 0.8085], ["Si", 0.1593, 0.6482, 0.9522], ["O", 0.96, 0.1963, 0.8203], ["O", 0.4602, 0.6941, 0.9065], ["Al", 0.716, 0.671, 0.7385], ["Si", 0.1957, 0.2028, 0.7724], ["O", 0.0619, 0.9085, 0.6818], ["Al", 0.54, 0.3516, 0.7615], ["O", 0.9654, 0.6789, 0.7795], ["Al", 0.6194, 0.8132, 0.9211], ["O", 0.482, 0.2503, 0.8179], ["O", 0.1808, 0.8111, 0.6335], ["Si", 0.3067, 0.4986, 0.6429], ["N", 0.7685, 0.0012, 0.7309], ["Al", 0.6538, 0.3065, 0.8974], ["Si", 0.1398, 0.2763, 0.9236], ["O", 0.9877, 0.2188, 0.9098], ["Si", 0.3982, 0.9125, 0.9497], ["O", 0.0008, 0.022, 0.635], ["Al", 0.5192, 0.3322, 0.946], ["O", 0.3416, 0.8392, 0.8227], ["O", 0.1872, 0.9241, 0.7857], ["N", 0.3511, 0.8656, 0.6843], ["N", 0.9305, 0.5274, 0.6325], ["O", 0.6236, 0.5819, 0.7085], ["Si", 0.3496, 0.2637, 0.8282], ["O", 0.0706, 0.0747, 0.756], ["O", 0.3397, 0.5707, 0.8587], ["Si", 0.943, 0.9023, 0.659], ["N", 0.2984, 0.9526, 0.929], ["Si", 0.6681, 0.0082, 0.6419], ["Si", 0.0303, 0.8064, 0.7104], ["Si", 0.383, 0.7846, 0.7945], ["Al", 0.9097, 0.4779, 0.6982], ["Si", 0.5666, 0.195, 0.8385], ["N", 0.3228, 0.6542, 0.6334], ["O", 0.969, 0.9352, 0.8047], ["O", 0.2997, 0.486, 0.6781], ["Si", 0.3341, 0.2669, 0.8943], ["N", 0.6245, 0.3724, 0.6278], ["O", 0.317, 0.2252, 0.8615], ["O", 0.5544, 0.5011, 0.9596], ["Si", 0.8158, 0.1352, 0.901], ["Al", 0.9726, 0.268, 0.6559], ["O", 0.6991, 0.4698, 0.9129], ["O", 0.5831, 0.1238, 0.7084], ["Al", 0.7885, 0.0921, 0.8325]]}, "structure_after_r2scan": {"lattice_angstrom": [[9.567, 5.524, 0.0], [-9.567, 5.524, 0.0], [0.0, 0.0, 47.307]], "sites_fractional": [["Ga", 0.9868, 0.5023, 0.5949], ["Ga", 0.1646, 0.8313, 0.5936], ["Ga", 0.9948, 0.0033, 0.5954], ["Ga", 0.1583, 0.3343, 0.5928], ["Ga", 0.3261, 0.664, 0.5934], ["Ga", 0.3272, 0.1671, 0.5927], ["Ga", 0.4876, 0.4977, 0.5923], ["Ga", 0.6629, 0.8371, 0.592], ["Ga", 0.4966, 0.0004, 0.5916], ["Ga", 0.6529, 0.3361, 0.59], ["Ga", 0.8317, 0.6706, 0.5934], ["Ga", 0.8279, 0.1707, 0.5941], ["N", 0.1578, 0.6637, 0.5798], ["N", 0.3283, 0.9986, 0.5802], ["N", 0.1595, 0.1674, 0.5804], ["N", 0.323, 0.4996, 0.5781], ["N", 0.4933, 0.8321, 0.5788], ["N", 0.4872, 0.3331, 0.5768], ["N", 0.6629, 0.6675, 0.5813], ["N", 0.8323, 0.0047, 0.5793], ["N", 0.6601, 0.1689, 0.5793], ["N", 0.8248, 0.5036, 0.5783], ["N", 0.9989, 0.8367, 0.5812], ["N", 0.9924, 0.3375, 0.5805], ["Ga", 0.1654, 0.6656, 0.5387], ["Ga", 0.3327, 0.9998, 0.5384], ["Ga", 0.1656, 0.167, 0.5388], ["Ga", 0.3317, 0.4999, 0.5378], ["Ga", 0.4987, 0.8326, 0.538], ["Ga", 0.4981, 0.3333, 0.5371], ["Ga", 0.6664, 0.6664, 0.5387], ["Ga", 0.8342, 0.0013, 0.5385], ["Ga", 0.6663, 0.1667, 0.5381], ["Ga", 0.8331, 0.5009, 0.5378], ["Ga", 0.0001, 0.8341, 0.5389], ["Ga", 0.9988, 0.3342, 0.5388], ["N", 0.0, 0.5, 0.5247], ["N", 0.1667, 0.8333, 0.5247], ["N", 0.0, 0.0, 0.5247], ["N", 0.1667, 0.3333, 0.5247], ["N", 0.3333, 0.6667, 0.5247], ["N", 0.3333, 0.1667, 0.5247], ["N", 0.5, 0.5, 0.5247], ["N", 0.6667, 0.8333, 0.5247], ["N", 0.5, 0.0, 0.5247], ["N", 0.6667, 0.3333, 0.5247], ["N", 0.8333, 0.6667, 0.5247], ["N", 0.8333, 0.1667, 0.5247], ["Ga", 0.0, 0.5, 0.4833], ["Ga", 0.1667, 0.8333, 0.4833], ["Ga", 0.0, 0.0, 0.4833], ["Ga", 0.1667, 0.3333, 0.4833], ["Ga", 0.3333, 0.6667, 0.4833], ["Ga", 0.3333, 0.1667, 0.4833], ["Ga", 0.5, 0.5, 0.4833], ["Ga", 0.6667, 0.8333, 0.4833], ["Ga", 0.5, 0.0, 0.4833], ["Ga", 0.6667, 0.3333, 0.4833], ["Ga", 0.8333, 0.6667, 0.4833], ["Ga", 0.8333, 0.1667, 0.4833], ["N", 0.1667, 0.6667, 0.4698], ["N", 0.3333, 1.0, 0.4698], ["N", 0.1667, 0.1667, 0.4698], ["N", 0.3333, 0.5, 0.4698], ["N", 0.5, 0.8333, 0.4698], ["N", 0.5, 0.3333, 0.4698], ["N", 0.6667, 0.6667, 0.4698], ["N", 0.8333, 1.0, 0.4698], ["N", 0.6667, 0.1667, 0.4698], ["N", 0.8333, 0.5, 0.4698], ["N", 0.0, 0.8333, 0.4698], ["N", 1.0, 0.3333, 0.4698], ["Ga", 0.1667, 0.6667, 0.4284], ["Ga", 0.3333, 1.0, 0.4284], ["Ga", 0.1667, 0.1667, 0.4284], ["Ga", 0.3333, 0.5, 0.4284], ["Ga", 0.5, 0.8333, 0.4284], ["Ga", 0.5, 0.3333, 0.4284], ["Ga", 0.6667, 0.6667, 0.4284], ["Ga", 0.8333, 1.0, 0.4284], ["Ga", 0.6667, 0.1667, 0.4284], ["Ga", 0.8333, 0.5, 0.4284], ["Ga", 0.0, 0.8333, 0.4284], ["Ga", 1.0, 0.3333, 0.4284], ["N", 0.0, 0.5, 0.4149], ["N", 0.1667, 0.8333, 0.4149], ["N", 0.0, 0.0, 0.4149], ["N", 0.1667, 0.3333, 0.4149], ["N", 0.3333, 0.6667, 0.4149], ["N", 0.3333, 0.1667, 0.4149], ["N", 0.5, 0.5, 0.4149], ["N", 0.6667, 0.8333, 0.4149], ["N", 0.5, 0.0, 0.4149], ["N", 0.6667, 0.3333, 0.4149], ["N", 0.8333, 0.6667, 0.4149], ["N", 0.8333, 0.1667, 0.4149], ["Ga", 0.0, 0.5, 0.3735], ["Ga", 0.1667, 0.8333, 0.3735], ["Ga", 0.0, 0.0, 0.3735], ["Ga", 0.1667, 0.3333, 0.3735], ["Ga", 0.3333, 0.6667, 0.3735], ["Ga", 0.3333, 0.1667, 0.3735], ["Ga", 0.5, 0.5, 0.3735], ["Ga", 0.6667, 0.8333, 0.3735], ["Ga", 0.5, 0.0, 0.3735], ["Ga", 0.6667, 0.3333, 0.3735], ["Ga", 0.8333, 0.6667, 0.3735], ["Ga", 0.8333, 0.1667, 0.3735], ["N", 0.1667, 0.6667, 0.36], ["N", 0.3333, 1.0, 0.36], ["N", 0.1667, 0.1667, 0.36], ["N", 0.3333, 0.5, 0.36], ["N", 0.5, 0.8333, 0.36], ["N", 0.5, 0.3333, 0.36], ["N", 0.6667, 0.6667, 0.36], ["N", 0.8333, 1.0, 0.36], ["N", 0.6667, 0.1667, 0.36], ["N", 0.8333, 0.5, 0.36], ["N", 0.0, 0.8333, 0.36], ["N", 1.0, 0.3333, 0.36], ["H", 0.3333, 1.0, 0.3384], ["H", 0.1667, 0.1667, 0.3384], ["H", 0.3333, 0.5, 0.3384], ["H", 0.5, 0.8333, 0.3384], ["H", 0.6667, 0.6667, 0.3384], ["H", 0.6667, 0.1667, 0.3384], ["H", 0.8333, 0.5, 0.3384], ["H", 0.0, 0.8333, 0.3384], ["H", 1.0, 0.3333, 0.3384], ["Ga", 0.0147, 0.4987, 0.0011], ["Ga", 0.1629, 0.8223, 0.001], ["Ga", 0.0209, 0.0002, 0.9965], ["Ga", 0.1676, 0.3326, 0.9951], ["Ga", 0.3436, 0.6787, 0.9996], ["Ga", 0.3414, 0.1699, 0.9995], ["Ga", 0.506, 0.4986, 0.0015], ["Ga", 0.6721, 0.8321, 0.9997], ["Ga", 0.5142, 0.0059, 0.0024], ["Ga", 0.6753, 0.3339, 0.0024], ["Ga", 0.8474, 0.671, 0.0008], ["Ga", 0.8427, 0.1683, 0.002], ["N", 0.1763, 0.666, 0.0162], ["N", 0.3372, 0.9969, 0.0124], ["N", 0.1743, 0.1715, 0.0125], ["N", 0.3381, 0.5025, 0.0099], ["N", 0.5125, 0.8372, 0.0144], ["N", 0.5088, 0.3357, 0.0143], ["N", 0.6724, 0.6658, 0.0135], ["N", 0.8443, 0.9971, 0.0105], ["N", 0.6758, 0.1705, 0.016], ["N", 0.8443, 0.5009, 0.0127], ["N", 0.006, 0.8359, 0.0155], ["N", 0.0095, 0.3308, 0.0146], ["Ga", 0.1678, 0.6671, 0.0558], ["Ga", 0.3327, 0.9991, 0.0542], ["Ga", 0.1666, 0.1674, 0.0536], ["Ga", 0.3319, 0.4995, 0.0535], ["Ga", 0.5012, 0.8332, 0.0553], ["Ga", 0.5003, 0.3329, 0.0554], ["Ga", 0.6676, 0.6669, 0.0549], ["Ga", 0.8356, 0.9989, 0.0537], ["Ga", 0.6676, 0.167, 0.0562], ["Ga", 0.8356, 0.5007, 0.0547], ["Ga", 0.001, 0.8346, 0.0554], ["Ga", 0.0022, 0.3333, 0.055], ["N", 0.0, 0.5, 0.0684], ["N", 0.1667, 0.8333, 0.0684], ["N", 0.0, 0.0, 0.0684], ["N", 0.1667, 0.3333, 0.0684], ["N", 0.3333, 0.6667, 0.0684], ["N", 0.3333, 0.1667, 0.0684], ["N", 0.5, 0.5, 0.0684], ["N", 0.6667, 0.8333, 0.0684], ["N", 0.5, 0.0, 0.0684], ["N", 0.6667, 0.3333, 0.0684], ["N", 0.8333, 0.6667, 0.0684], ["N", 0.8333, 0.1667, 0.0684], ["Ga", 0.0, 0.5, 0.1098], ["Ga", 0.1667, 0.8333, 0.1098], ["Ga", 0.0, 0.0, 0.1098], ["Ga", 0.1667, 0.3333, 0.1098], ["Ga", 0.3333, 0.6667, 0.1098], ["Ga", 0.3333, 0.1667, 0.1098], ["Ga", 0.5, 0.5, 0.1098], ["Ga", 0.6667, 0.8333, 0.1098], ["Ga", 0.5, 0.0, 0.1098], ["Ga", 0.6667, 0.3333, 0.1098], ["Ga", 0.8333, 0.6667, 0.1098], ["Ga", 0.8333, 0.1667, 0.1098], ["N", 0.1667, 0.6667, 0.1233], ["N", 0.3333, 1.0, 0.1233], ["N", 0.1667, 0.1667, 0.1233], ["N", 0.3333, 0.5, 0.1233], ["N", 0.5, 0.8333, 0.1233], ["N", 0.5, 0.3333, 0.1233], ["N", 0.6667, 0.6667, 0.1233], ["N", 0.8333, 1.0, 0.1233], ["N", 0.6667, 0.1667, 0.1233], ["N", 0.8333, 0.5, 0.1233], ["N", 0.0, 0.8333, 0.1233], ["N", 1.0, 0.3333, 0.1233], ["Ga", 0.1667, 0.6667, 0.1647], ["Ga", 0.3333, 1.0, 0.1647], ["Ga", 0.1667, 0.1667, 0.1647], ["Ga", 0.3333, 0.5, 0.1647], ["Ga", 0.5, 0.8333, 0.1647], ["Ga", 0.5, 0.3333, 0.1647], ["Ga", 0.6667, 0.6667, 0.1647], ["Ga", 0.8333, 1.0, 0.1647], ["Ga", 0.6667, 0.1667, 0.1647], ["Ga", 0.8333, 0.5, 0.1647], ["Ga", 0.0, 0.8333, 0.1647], ["Ga", 1.0, 0.3333, 0.1647], ["N", 0.0, 0.5, 0.1782], ["N", 0.1667, 0.8333, 0.1782], ["N", 0.0, 0.0, 0.1782], ["N", 0.1667, 0.3333, 0.1782], ["N", 0.3333, 0.6667, 0.1782], ["N", 0.3333, 0.1667, 0.1782], ["N", 0.5, 0.5, 0.1782], ["N", 0.6667, 0.8333, 0.1782], ["N", 0.5, 0.0, 0.1782], ["N", 0.6667, 0.3333, 0.1782], ["N", 0.8333, 0.6667, 0.1782], ["N", 0.8333, 0.1667, 0.1782], ["Ga", 0.0, 0.5, 0.2196], ["Ga", 0.1667, 0.8333, 0.2196], ["Ga", 0.0, 0.0, 0.2196], ["Ga", 0.1667, 0.3333, 0.2196], ["Ga", 0.3333, 0.6667, 0.2196], ["Ga", 0.3333, 0.1667, 0.2196], ["Ga", 0.5, 0.5, 0.2196], ["Ga", 0.6667, 0.8333, 0.2196], ["Ga", 0.5, 0.0, 0.2196], ["Ga", 0.6667, 0.3333, 0.2196], ["Ga", 0.8333, 0.6667, 0.2196], ["Ga", 0.8333, 0.1667, 0.2196], ["N", 0.1667, 0.6667, 0.2331], ["N", 0.3333, 1.0, 0.2331], ["N", 0.1667, 0.1667, 0.2331], ["N", 0.3333, 0.5, 0.2331], ["N", 0.5, 0.8333, 0.2331], ["N", 0.5, 0.3333, 0.2331], ["N", 0.6667, 0.6667, 0.2331], ["N", 0.8333, 1.0, 0.2331], ["N", 0.6667, 0.1667, 0.2331], ["N", 0.8333, 0.5, 0.2331], ["N", 0.0, 0.8333, 0.2331], ["N", 1.0, 0.3333, 0.2331], ["H", 0.3333, 1.0, 0.2547], ["H", 0.1667, 0.1667, 0.2547], ["H", 0.3333, 0.5, 0.2547], ["H", 0.5, 0.8333, 0.2547], ["H", 0.6667, 0.6667, 0.2547], ["H", 0.6667, 0.1667, 0.2547], ["H", 0.8333, 0.5, 0.2547], ["H", 0.0, 0.8333, 0.2547], ["H", 1.0, 0.3333, 0.2547], ["N", 0.3402, 0.7497, 0.962], ["O", 0.9344, 0.3451, 0.7837], ["Al", 0.6829, 0.259, 0.7312], ["Al", 0.3412, 0.8168, 0.6473], ["O", 0.1536, 0.3104, 0.7789], ["Si", 0.0478, 0.3265, 0.801], ["Si", 0.8067, 0.5979, 0.7937], ["O", 0.2186, 0.1416, 0.8082], ["O", 0.3716, 0.4085, 0.8214], ["Si", 0.52, 0.9643, 0.6986], ["Si", 0.1817, 0.4967, 0.6927], ["Si", 0.6137, 0.882, 0.7486], ["O", 0.6866, 0.1736, 0.8197], ["Al", 0.0197, 0.6932, 0.6513], ["N", 0.5562, 0.0284, 0.9619], ["Si", 0.6056, 0.4312, 0.6967], ["Al", 0.6258, 0.7488, 0.7991], ["O", 0.1453, 0.3561, 0.6334], ["O", 0.6598, 0.3078, 0.9618], ["O", 0.8294, 0.6387, 0.873], ["O", 0.4479, 0.0527, 0.8531], ["O", 0.3507, 0.1777, 0.6309], ["O", 0.4669, 0.2554, 0.908], ["N", 0.809, 0.1681, 0.6344], ["N", 0.1686, 0.8111, 0.7317], ["O", 0.6325, 0.7711, 0.9591], ["Si", 0.6974, 0.1843, 0.9502], ["Si", 0.4647, 0.3308, 0.6421], ["O", 0.249, 0.7265, 0.7744], ["N", 0.4312, 0.66, 0.8033], ["Si", 0.2385, 0.0653, 0.9426], ["Si", 0.406, 0.5505, 0.8876], ["O", 0.6362, 0.2523, 0.7676], ["O", 0.8968, 0.7466, 0.6404], ["O", 0.0081, 0.661, 0.6897], ["O", 0.8224, 0.886, 0.6788], ["N", 0.0413, 0.8134, 0.9095], ["Al", 0.8955, 0.9373, 0.7489], ["Si", 0.8369, 0.8577, 0.8273], ["O", 0.7958, 0.1263, 0.8681], ["N", 0.1469, 0.8992, 0.844], ["O", 0.5074, 0.9734, 0.6326], ["O", 0.9002, 0.896, 0.8589], ["O", 0.2277, 0.6092, 0.7168], ["O", 0.3625, 0.2715, 0.764], ["N", 0.725, 0.2083, 0.9152], ["Si", 0.3255, 0.5287, 0.8249], ["O", 0.7426, 0.9768, 0.9151], ["O", 0.2751, 0.8216, 0.8783], ["N", 0.7511, 0.4411, 0.6806], ["N", 0.0795, 0.9745, 0.9589], ["O", 0.4741, 0.3426, 0.6761], ["Si", 0.6859, 0.659, 0.9508], ["O", 0.655, 0.9799, 0.6774], ["N", 0.027, 0.4208, 0.6796], ["O", 0.1646, 0.6542, 0.9181], ["O", 0.199, 0.143, 0.9141], ["Al", 0.9813, 0.8104, 0.8722], ["Si", 0.126, 0.9595, 0.8126], ["O", 0.096, 0.4958, 0.9667], ["N", 0.7534, 0.6922, 0.8125], ["O", 0.94, 0.1497, 0.6841], ["O", 0.8535, 0.3856, 0.7292], ["O", 0.1604, 0.465, 0.8189], ["O", 0.5725, 0.3349, 0.725], ["N", 0.6799, 0.781, 0.7606], ["Si", 0.0041, 0.8036, 0.9462], ["O", 0.6501, 0.3099, 0.8617], ["N", 0.3674, 0.1969, 0.9606], ["O", 0.1561, 0.2907, 0.9565], ["O", 0.6776, 0.8748, 0.6296], ["Si", 0.1325, 0.7752, 0.7681], ["Si", 0.3034, 0.9022, 0.8483], ["Si", 0.696, 0.5783, 0.8921], ["Si", 0.8107, 0.0094, 0.6955], ["O", 0.7003, 0.6953, 0.9163], ["N", 0.2935, 0.3874, 0.9035], ["Si", 0.772, 0.4338, 0.6464], ["Si", 0.1917, 0.8069, 0.9072], ["Si", 0.3004, 0.7817, 0.7175], ["N", 0.4309, 0.4582, 0.6303], ["O", 0.5333, 0.9014, 0.7775], ["N", 0.9059, 0.794, 0.7305], ["N", 0.8422, 0.7037, 0.9616], ["Al", 0.7726, 0.313, 0.7932], ["O", 0.687, 0.5315, 0.7657], ["O", 0.5391, 0.5242, 0.8795], ["O", 0.8351, 0.2034, 0.9651], ["N", 0.0903, 0.7372, 0.9651], ["N", 0.479, 0.8482, 0.7257], ["N", 0.7221, 0.911, 0.8206], ["O", 0.7819, 0.458, 0.8085], ["Si", 0.1645, 0.6471, 0.9523], ["O", 0.965, 0.1942, 0.8212], ["O", 0.4624, 0.689, 0.9068], ["Al", 0.7207, 0.6662, 0.7385], ["Si", 0.1995, 0.1977, 0.7723], ["O", 0.0627, 0.8996, 0.6808], ["Al", 0.5442, 0.3472, 0.7617], ["O", 0.9711, 0.6756, 0.7796], ["Al", 0.6217, 0.8097, 0.9209], ["O", 0.4858, 0.2467, 0.8179], ["O", 0.1822, 0.8063, 0.6334], ["Si", 0.3103, 0.4961, 0.6431], ["N", 0.7736, 0.9971, 0.7302], ["Al", 0.6516, 0.2992, 0.897], ["Si", 0.1418, 0.2716, 0.9234], ["O", 0.9892, 0.2144, 0.9098], ["Si", 0.4032, 0.912, 0.9497], ["O", 0.0024, 0.0158, 0.6344], ["Al", 0.528, 0.336, 0.9446], ["O", 0.349, 0.838, 0.8227], ["O", 0.1915, 0.9215, 0.7857], ["N", 0.3561, 0.8652, 0.6843], ["N", 0.9335, 0.52, 0.633], ["O", 0.6279, 0.5766, 0.7085], ["Si", 0.3533, 0.2606, 0.8279], ["O", 0.0742, 0.07, 0.7558], ["O", 0.3446, 0.5692, 0.8585], ["Si", 0.9445, 0.8956, 0.6582], ["N", 0.302, 0.9508, 0.9294], ["Si", 0.671, 0.0063, 0.6418], ["Si", 0.0337, 0.8013, 0.7101], ["Si", 0.3901, 0.7834, 0.7943], ["Al", 0.9138, 0.473, 0.6985], ["Si", 0.5712, 0.1927, 0.8384], ["N", 0.3263, 0.652, 0.6336], ["O", 0.9743, 0.9333, 0.8055], ["O", 0.3035, 0.4823, 0.6782], ["Si", 0.3348, 0.2618, 0.8938], ["N", 0.6269, 0.3673, 0.6281], ["O", 0.3168, 0.2196, 0.861], ["O", 0.5585, 0.5016, 0.96], ["Si", 0.8173, 0.1319, 0.9011], ["Al", 0.9764, 0.2654, 0.656], ["O", 0.6888, 0.4597, 0.9144], ["O", 0.5915, 0.1214, 0.7085], ["Al", 0.7924, 0.0886, 0.8326]]}, "definitions": "The barrier for holes is the channel's valence edge less the insulator's, and that for electrons is the insulator's conduction edge less the channel's. By our own rule, the glass's valence edge passes over one filled level for every 20 anions, which in oxides usually puts it 0.2 to 0.7 eV under the highest, and with nitrogen can put it further. Its conduction edge passes over up to as many empty levels that are spread over fewer than ten atoms.", "run_times": ["r²SCAN and HSE06 on the channel's crystal (4 atoms): 11 s on 16 vCPUs (Intel Xeon).", "melt, quench and vibrations of the glass with PET-MAD, 6 runs (123 atoms): 1,750 to 4,519 s each on 4 vCPUs (AMD EPYC, Intel Xeon).", "r²SCAN relaxation of the glass in the DFT code, 6 runs (123 atoms): 92 to 178 s each on 16 vCPUs (AMD EPYC, Intel Xeon).", "levels of the glass in the DFT code, once with HSE06 and twice with dielectric-dependent PBE0, 6 runs (123 atoms): 161 to 270 s each on 16 vCPUs (AMD EPYC, Intel Xeon).", "melt and quench of the insulator on the channel with PET-MAD, 10 runs (306 atoms): 695 to 3,487 s each on 16 vCPUs (AMD EPYC, Intel Xeon).", "r²SCAN relaxation of the stack in the DFT code, 10 runs (396 atoms): 318 to 1,191 s each on 16 vCPUs (AMD EPYC, Intel Xeon)."]}